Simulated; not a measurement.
{"formula": "Ti5SbP2", "space_group": "I4/mcm", "property": "optical response and colour of a metal", "method": {"name": "r²SCAN", "program": "dft", "known_error": "In our tests on 21 metals, its reflectance near 633 nm missed the measured one by 4 percentage points in the median, but by 19 to 28 in copper, TiN and AuAl₂, and in an earlier test by 38 in VN."}, "notes": ["The spectrum is that of independent particles, without local fields or spin–orbit coupling. The free electrons' damping isn't calculated, but taken as 0.1 eV. The transitions between bands are smeared by 0.1 eV, and their lifetimes, which would smooth peaks and dips, are left out.", "A reflectance is a flat surface's at normal incidence, and the colour is that of its mirror reflection in daylight. They and ε are means over polarisations. The film is free-standing and has that mean ε, and the sunlight is AM1.5G. The sphere is far smaller than the wavelength, and a value for a range is a mean over photon energy.", "The lowest plasmon is taken as the first energy at which ε₁ rises through zero with an ε₂ under 2, or under 5 if that zero is sharp. The strongest peak of energy loss can lie far higher. Over 8 eV ε₁ often grazes zero, so the plasmon can be many eV wide, and another zero could have counted. Its energy hasn't been tested against measurement."], "values": {"unscreened_plasma_energy_of_free_electrons_eV": 2.33, "least_unscreened_plasma_energy_over_polarisations_eV": 2.0, "polarisation_of_plasmon_and_onset": "along c", "lowest_plasmon_eV": 19.3, "interband_onset_eV": null, "reflectance_percent": {"450 nm": 42, "550 nm": 49, "633 nm": 54, "650 nm": 54}, "permittivity_at_633_nm": {"ε1": -1.4, "ε2": 18}, "interband_ε2": {"0.5 eV": 56, "0.75 eV": 58, "1 eV": 45, "1.25 eV": 30, "1.5 eV": 25, "2 eV": 18, "3 eV": 11, "5 eV": 11}, "plasmonic_quality_−ε1/ε2_at_633_nm": 0.08, "colour_CIELAB": {"L*": 76, "a*": 1, "b*": 8, "C*": 8}, "sunlight_absorbed_by_an_opaque_piece_percent": 45, "daylight_through_a_10_nm_film_percent": 29, "width_of_hyperbolic_range_eV": 0.0, "absorption_of_a_small_sphere_in_water_um2_per_um3": {"400 to 700 nm": 17, "700 to 1350 nm": 5.2}, "mean_interband_ε2_from_800_to_2500_nm": 42}, "structure": {"cell": {"a": 6.542, "c": 11.806}, "sites": [["Ti", "4c", 0, 0, 0], ["Ti", "16l", 0.157, 0.657, 0.1388], ["Sb", "4a", 0, 0, 0.25], ["P", "8h", 0.3586, 0.8586, 0]], "relaxed_in": "r²SCAN", "starting_structure": "a guess, made by putting other elements into another crystal's structure, and relaxing or resizing it with learned potentials"}, "ground_state": {"method": "r²SCAN", "program": "dft", "energy_above_hull_meV_per_atom": 0, "magnetic_order": "none"}, "notes_on_the_results": {"notes": ["The free electrons' plasma energy is 2.33 eV (2.0 across c and 2.9 along c). The plasmon is given for light polarised along c, where the crystal conducts best. That polarisation's ε₁ first rises through zero at 0.62 eV, but with an ε₂ of 47 that is too damped to count as a plasmon. The lowest zero that is sharp, or has little loss, is the plasmon at 19.30 eV.", "Up to 8 eV, the mean ε₂ of the transitions between bands has a local peak of 12 at 4.8 eV. For light polarised along c, the ε₂ of the transitions between bands is already over 1 at 0.3 eV, the lowest energy that is looked at, so no onset is given. A clear window, in which it stays under 1 just above the plasmon, is looked for only where the plasmon lies under 5 eV.", "At 633 nm, by axis, ε is −2.3 + 19i across c and 0.44 + 17i along c. Depending on the polarisation, it reflects 55% across c and 50% along c, a contrast of 5 points.", "The absorption of a small sphere of it in water has no strong, clear peak between 0.5 and 5 eV, but rises to 42 μm² per μm³ by 5 eV. The sphere's plasmon needs ε₁ near −3.5 and a small ε₂.", "From 1.91 eV to 2.54 eV, ε₁ is negative for one polarisation and positive for another, and that is the widest of several such stretches. But to count as hyperbolic it has to be larger in size than ε₂ in both, and no such range is 0.05 eV wide. Within that stretch it comes nearest at 2.25 eV, where ε is −1.4 + 15i across c and 1.2 + 13i along c."]}, "run_times": {"this_property": ["r²SCAN single point with independent-particle optics (16 atoms, 245 k-points, 212 bands, k·p interpolation between the k-points): 2.3 min on 4 vCPUs (AMD EPYC)."]}}